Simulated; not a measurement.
{"formula": "Zr4ZnGa", "space_group": "I422", "property": "plasma frequency and Fermi velocity", "method": {"name": "r²SCAN", "program": "The DFT code and BoltzTraP2 26.3.1", "known_error": "In our tests on 28 metals, its plasma frequencies missed the measured ones by 13% in the median and were mostly too high, most of all in the magnets Fe and FeSn, at 1.7 and 2.6 times the measured."}, "notes": ["BoltzTraP2 interpolated the bands from 434 irreducible k-points. The sums over the Fermi surface are at 300 K, without spin–orbit coupling. The plasma frequency is Drude's, unscreened. All electrons are taken to have one mean free path λ, which isn't calculated. Correlations that make electrons heavier are left out."], "structure": {"cell": {"a": 6.923, "c": 5.042}, "sites": [["Zr", "8j", 0.1525, 0.6525, 0.25], ["Zn", "2a", 0, 0, 0], ["Ga", "2b", 0, 0, 0.5]], "relaxed_in": "r²SCAN", "starting_structure": "a calculated one from the Alexandria database"}, "values": {"plasma_frequency_eV": 2.97, "rms_fermi_velocity_1e5_m_per_s": 3.17, "resistivity_times_mean_free_path_1e-16_ohm_m2": 19.5, "lowest_plasma_frequency_eV": 2.29, "highest_plasma_frequency_eV": 4.0, "resistivity_times_mean_free_path_along_best_axis_1e-16_ohm_m2": 11.3, "resistivity_times_mean_free_path_along_worst_axis_1e-16_ohm_m2": 30.7}, "ground_state": {"method": "r²SCAN", "program": "dft", "energy_above_hull_meV_per_atom": 17, "magnetic_order": "none"}, "notes_on_the_results": {"notes": ["The plasma frequency is 2.29 eV in the ab plane and 4.00 along c, with a root mean square of 2.97. On their own k-mesh, these sums have 0.68 states per eV and atom at the Fermi level.", "The resistivity times λ is 30.7 × 10⁻¹⁶ Ω m² in the ab plane and 11.3 along c, with a harmonic mean of 19.5."]}, "run_times": {"this_property": ["r²SCAN single point with band energies, 2 runs (6 atoms, 360 k-points): 17 s (bands at 75 k-points) and 25 s (bands at 196 k-points) on 4 vCPUs (AMD EPYC).", "r²SCAN single point with band energies, 3 runs (6 atoms, 360 k-points): from 12 s to 12 s (both of those: bands at 320 k-points) on 16 vCPUs (AMD EPYC), summing to 36 s.", "BoltzTraP2, band interpolation and Boltzmann transport, 3 runs (6 atoms, 6 bands): from 4 s (75 irreducible k-points) to 4 s (434 irreducible k-points) on 4 vCPUs (AMD EPYC), summing to 12 s.", "Together these used 13 vCPU-minutes."]}}